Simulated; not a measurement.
{"material": "amorphous SiO₂/largely crystalline HfO₂ with an oxide layer of 75% Sn and 25% Al", "family": "dipole layers between amorphous silica and largely crystalline hafnia", "design": {"dopant": "Sn", "codopant": "Al", "share": 25}, "added_cations_1e14_per_cm2": {"Al": 1.81, "Sn": 5.44}, "method": "Learned potentials made this structure. NEP89 quenched the two films, and PET-MAD relaxed them, and then, with every mass set to 25 u, melted the middle of the stack at 5000 K, held it at 3200 K for 4.5 ps, cooled it to 1400 K in 9 ps and then to 100 K, and relaxed it. r²SCAN at 500 eV (PAW, Γ point, dipole correction) then relaxed it for up to 12 steps, towards 0.12 eV/Å. Atoms tagged 0 stayed where the potentials put them, and those tagged 2 moved as one body. The undoped stacks' and crystalline oxides' values were calculated beforehand in the DFT code, with the same PAW files. A threshold shift is the vacuum step of a blank, which is the same stack with a layer of HfO₂, less this stack's.", "check_against_measurements": "This method missed its check: for six elements, differences between mean shifts were 0.32 V off, where 0.25 was allowed and predicting no change gives 0.44. That supports a large change's direction, and not its size. The other quantities are unchecked. Measured with Al alone, in other stacks: +40 mV for each 10¹⁴/cm² (Suarez-Segovia et al., IEEE Electron Device Letters), and +0.12 V for 0.56 nm of its oxide (Zheng et al., IEEE Transactions on Electron Devices, 2022). No measured shift was compared for Sn.", "limits": "There is no silicon channel, gate metal or fixed charge, and the layer was put at the interface by hand. The potentials have no explicit long-range electrostatics. PET-MAD's energies favour large dipoles more than r²SCAN's do, so it probably exaggerates differences between layers. The slab's free faces can set its gap. The melt's height is fixed by an assumed volume for each oxide, which the added thickness mostly repeats.", "note": "This is one small glass. Its step scatters from glass to glass by 0.6 to 1.2 V, depending on the layer, so only the mean of many is a prediction. A state's shares are as the DFT code divides it among the atoms, and another division would give other shares.", "zero_of_the_shifts": "The blank only adds HfO₂ to HfO₂, which should shift nothing, yet its vacuum step lies 0.26 ± 0.05 V from that of the stack with no layer, for an unknown cause. So the zero of these shifts is unsure by about that much, and those from the blank were mostly more negative than the measured ones.", "threshold_shift_of_all_cells_V": {"mean": 0.015, "standard_error": 0.067, "cells": 117, "mean_from_the_stack_with_no_layer": 0.282}, "r2SCAN": {"vacuum_step_hafnia_less_silica_eV": -2.446, "slab_gap_eV": 1.987, "highest_filled_state_shares": {"O": 0.94, "Si": 0.06, "Hf": 0.0, "Al": 0.0, "Sn": 0.0}, "lowest_empty_state_shares": {"O": 0.56, "Si": 0.02, "Hf": 0.11, "Al": 0.0, "Sn": 0.31}, "threshold_shift_V": 1.496, "largest_force_left_eV_per_angstrom": 0.066, "dopants": {"Al": {"effective_coordination_number": 3.98, "oxygen_bond_angstrom": 1.754, "share_of_its_oxygens_on_Si": 0.25, "share_of_its_oxygens_on_Hf": 0.5}, "Sn": {"effective_coordination_number": 4.65, "oxygen_bond_angstrom": 2.002, "share_of_its_oxygens_on_Si": 0.46, "share_of_its_oxygens_on_Hf": 0.46}}, "Si_O_Si_bridges": 35, "oxygens_on_one_Si": 25, "O_O_bonds": 0}, "structure_from_the_learned_potentials": {"cell_angstrom": [10.5, 10.5, 29.0], "elements": "O O O O Si O O Si O O O Si O O Si O O Si O O O O O O O O O O Si O Si O Si O O Si O Si O O O O Si O Si O O Si O O Si Si Si O O Si O O O O O Si Si O Si Si O Si Si Si O O O O O O O O O O Hf Hf Hf Hf Hf O Hf O O Hf Hf O O O O O O O O Hf O O O Hf Hf O Hf O O Hf Hf O Hf O O Hf O O O O O O Hf O O Hf Hf Hf O O Hf Hf Hf O Hf O O O O O O O O O O Al O Sn O O O Sn O Al O O Sn O Sn O O Sn O O O Sn O", "tags": "01000010101100001000110010110110011101110110101010101000111111100011011021212121222121112212122222112212122111122221211112211211211122221111122111111111111111111111111", "positions_angstrom": [[1.927, 1.31, 7.568], [2.658, 6.196, 16.012], [3.949, 4.829, 5.797], [0.362, 1.265, 5.448], [1.901, 1.433, 5.936], [4.692, 8.739, 5.313], [7.378, 4.861, 17.853], [2.369, 4.428, 5.927], [8.137, 5.973, 12.248], [0.579, 6.617, 7.371], [8.605, 7.73, 10.302], [8.041, 6.119, 16.913], [9.398, 4.539, 7.148], [5.057, 4.369, 7.998], [8.849, 8.543, 5.993], [2.846, 0.21, 5.421], [5.132, 0.627, 12.044], [0.757, 1.27, 8.685], [10.086, 7.746, 5.272], [2.122, 8.178, 5.792], [1.385, 7.214, 13.592], [4.827, 7.747, 14.644], [7.41, 8.107, 5.36], [7.438, 3.297, 8.374], [5.292, 2.308, 9.584], [5.612, 6.641, 6.607], [4.912, 7.838, 9.359], [2.519, 8.466, 9.908], [5.364, 5.053, 6.567], [9.336, 8.045, 13.018], [5.808, 1.087, 10.514], [6.166, 9.104, 7.431], [8.04, 3.655, 6.896], [1.007, 4.207, 11.796], [0.225, 5.075, 9.471], [8.459, 8.758, 9.058], [9.86, 1.13, 7.88], [2.609, 4.89, 17.06], [7.092, 1.786, 11.304], [0.879, 2.505, 9.705], [2.357, 2.89, 5.374], [7.931, 10.158, 9.348], [1.266, 6.462, 15.036], [6.804, 4.389, 6.086], [0.194, 3.779, 10.463], [1.598, 4.3, 7.383], [3.566, 5.077, 13.715], [5.981, 8.136, 6.124], [0.776, 4.947, 14.759], [1.528, 5.65, 5.172], [5.52, 9.27, 18.075], [9.491, 1.085, 6.293], [6.02, 3.668, 9.09], [8.904, 10.156, 5.841], [3.611, 9.394, 7.619], [0.962, 7.053, 5.854], [1.277, 4.888, 17.955], [0.767, 10.329, 9.43], [6.869, 8.374, 12.328], [0.691, 8.877, 11.628], [3.39, 6.056, 10.583], [0.386, 8.469, 13.135], [3.77, 7.621, 10.504], [8.875, 8.168, 7.567], [4.966, 9.235, 8.51], [0.256, 5.11, 7.886], [4.124, 8.277, 11.934], [8.202, 7.549, 11.947], [3.306, 9.262, 6.02], [1.632, 9.619, 10.576], [5.25, 10.363, 9.614], [8.444, 2.309, 6.073], [2.573, 6.615, 23.766], [2.152, 10.284, 20.177], [2.569, 1.366, 23.768], [5.45, 4.666, 15.79], [6.071, 9.055, 23.824], [9.066, 10.158, 16.458], [4.318, 1.405, 21.814], [7.018, 9.339, 18.752], [9.572, 5.244, 22.294], [4.321, 2.658, 23.398], [0.822, 7.907, 23.396], [4.997, 6.656, 16.188], [7.82, 7.908, 23.396], [2.399, 2.317, 19.348], [1.104, 8.574, 19.998], [10.306, 2.409, 19.023], [7.82, 1.408, 21.813], [0.821, 2.657, 23.397], [1.001, 0.866, 18.843], [2.572, 9.056, 23.828], [2.404, 0.29, 11.343], [0.823, 4.129, 22.008], [0.817, 1.406, 21.812], [2.571, 3.806, 23.826], [9.57, 6.612, 23.766], [7.818, 6.657, 21.811], [5.514, 3.094, 19.288], [3.367, 1.243, 15.731], [6.069, 6.614, 23.766], [9.571, 3.803, 23.819], [4.578, 1.901, 17.216], [2.573, 10.494, 22.299], [0.352, 9.492, 16.179], [6.071, 1.365, 23.768], [6.071, 5.244, 22.295], [4.358, 10.194, 18.69], [9.704, 10.39, 20.133], [7.822, 0.477, 19.544], [4.357, 1.522, 19.537], [7.821, 9.38, 22.008], [6.071, 10.494, 22.298], [9.572, 9.052, 23.819], [6.072, 3.806, 23.823], [6.053, 3.245, 17.409], [4.319, 6.655, 21.809], [6.161, 3.875, 13.022], [6.04, 0.57, 20.334], [8.839, 5.4, 15.731], [6.061, 5.739, 20.156], [4.321, 4.128, 22.009], [4.321, 7.906, 23.396], [10.328, 2.59, 15.747], [2.638, 5.054, 20.242], [7.821, 2.658, 23.397], [3.248, 1.34, 12.697], [5.274, 9.084, 13.281], [4.321, 9.378, 22.009], [1.714, 0.565, 16.838], [0.932, 3.925, 19.635], [4.109, 6.32, 19.628], [9.573, 10.494, 22.296], [0.825, 9.38, 22.01], [2.571, 5.243, 22.296], [7.82, 4.13, 22.007], [0.603, 9.277, 18.273], [2.083, 2.014, 14.249], [3.791, 10.425, 14.282], [8.478, 2.954, 13.258], [6.33, 4.665, 10.305], [9.571, 1.362, 23.769], [0.82, 6.655, 21.812], [9.672, 5.067, 20.182], [2.692, 7.65, 19.604], [1.271, 3.311, 15.105], [8.783, 6.899, 18.161], [7.944, 5.877, 19.64], [4.705, 2.3, 14.354], [6.914, 7.044, 16.285], [6.842, 0.128, 14.182], [6.589, 1.878, 13.288], [0.442, 7.503, 15.972], [4.88, 4.076, 14.208], [0.6, 9.654, 14.217], [4.001, 5.231, 17.863], [7.328, 0.428, 16.13], [5.738, 9.81, 16.541], [7.673, 4.188, 11.652], [9.178, 3.423, 10.71], [7.356, 1.556, 17.926], [2.876, 4.78, 11.926], [7.208, 2.483, 15.632], [3.603, 2.986, 11.754], [4.967, 7.691, 18.06], [8.849, 3.586, 15.068], [2.642, 3.488, 16.24]]}, "structure_after_r2SCAN": {"cell_angstrom": [10.5, 10.5, 29.0], "elements": "O O O O Si O O Si O O O Si O O Si O O Si O O O O O O O O O O Si O Si O Si O O Si O Si O O O O Si O Si O O Si O O Si Si Si O O Si O O O O O Si Si O Si Si O Si Si Si O O O O O O O O O O Hf Hf Hf Hf Hf O Hf O O Hf Hf O O O O O O O O Hf O O O Hf Hf O Hf O O Hf Hf O Hf O O Hf O O O O O O Hf O O Hf Hf Hf O O Hf Hf Hf O Hf O O O O O O O O O O Al O Sn O O O Sn O Al O O Sn O Sn O O Sn O O O Sn O", "tags": "01000010101100001000110010110110011101110110101010101000111111100011011021212121222121112212122222112212122111122221211112211211211122221111122111111111111111111111111", "positions_angstrom": [[1.927, 1.31, 7.568], [2.493, 5.957, 15.949], [3.949, 4.829, 5.797], [0.362, 1.265, 5.448], [1.901, 1.433, 5.936], [4.692, 8.739, 5.313], [7.305, 4.597, 17.85], [2.369, 4.428, 5.927], [8.158, 5.828, 12.237], [0.579, 6.617, 7.371], [8.523, 7.623, 10.272], [7.931, 5.88, 16.911], [9.398, 4.539, 7.148], [5.057, 4.369, 7.998], [8.849, 8.543, 5.993], [2.846, 0.21, 5.421], [5.157, 0.565, 12.021], [0.757, 1.27, 8.685], [10.086, 7.746, 5.272], [2.122, 8.178, 5.792], [1.257, 6.968, 13.522], [4.733, 7.534, 14.613], [7.41, 8.107, 5.36], [7.438, 3.297, 8.374], [5.302, 2.284, 9.568], [5.612, 6.641, 6.607], [4.909, 7.83, 9.352], [2.463, 8.345, 9.843], [5.364, 5.053, 6.567], [9.276, 7.966, 12.956], [5.82, 1.06, 10.486], [6.166, 9.104, 7.431], [8.04, 3.655, 6.896], [1.01, 4.191, 11.786], [0.21, 5.065, 9.474], [8.425, 8.702, 9.062], [9.86, 1.13, 7.88], [2.466, 4.67, 17.017], [7.105, 1.731, 11.286], [0.9, 2.499, 9.707], [2.357, 2.89, 5.374], [7.93, 10.103, 9.402], [1.111, 6.216, 14.964], [6.804, 4.389, 6.086], [0.193, 3.764, 10.453], [1.598, 4.3, 7.383], [3.549, 4.924, 13.69], [5.981, 8.136, 6.124], [0.634, 4.686, 14.697], [1.528, 5.65, 5.172], [5.424, 9.006, 18.017], [9.491, 1.085, 6.293], [6.016, 3.655, 9.078], [8.904, 10.156, 5.841], [3.611, 9.394, 7.619], [0.962, 7.053, 5.854], [1.144, 4.64, 17.929], [0.766, 10.318, 9.425], [6.787, 8.158, 12.331], [0.689, 8.765, 11.595], [3.432, 5.96, 10.529], [0.344, 8.297, 13.074], [3.739, 7.545, 10.442], [8.875, 8.168, 7.567], [4.966, 9.235, 8.51], [0.256, 5.11, 7.886], [4.039, 8.174, 11.902], [8.15, 7.403, 11.91], [3.306, 9.262, 6.02], [1.609, 9.52, 10.525], [5.246, 10.346, 9.612], [8.444, 2.309, 6.073], [2.482, 6.431, 23.746], [2.062, 10.105, 20.151], [2.478, 1.182, 23.749], [5.344, 4.417, 15.797], [5.98, 8.872, 23.804], [8.999, 9.906, 16.436], [4.227, 1.222, 21.794], [6.889, 9.009, 18.768], [9.481, 5.06, 22.274], [4.23, 2.475, 23.379], [0.731, 7.724, 23.376], [4.86, 6.413, 16.134], [7.729, 7.724, 23.376], [2.336, 2.11, 19.294], [0.993, 8.404, 19.989], [10.243, 2.164, 18.999], [7.729, 1.224, 21.794], [0.73, 2.474, 23.377], [0.968, 0.662, 18.746], [2.481, 8.872, 23.808], [2.449, 0.135, 11.306], [0.732, 3.946, 21.988], [0.726, 1.223, 21.792], [2.48, 3.623, 23.806], [9.479, 6.428, 23.746], [7.727, 6.474, 21.792], [5.452, 2.865, 19.226], [3.301, 1.033, 15.666], [5.978, 6.431, 23.746], [9.48, 3.62, 23.8], [4.5, 1.663, 17.175], [2.482, 10.31, 22.28], [0.278, 9.236, 16.141], [5.98, 1.182, 23.749], [5.98, 5.06, 22.275], [4.288, 9.964, 18.624], [9.622, 10.107, 20.117], [7.724, 0.138, 19.502], [4.3, 1.299, 19.474], [7.73, 9.197, 21.988], [5.98, 10.311, 22.279], [9.481, 8.868, 23.8], [5.981, 3.622, 23.803], [5.984, 2.99, 17.342], [4.228, 6.472, 21.789], [6.16, 3.721, 13.047], [5.962, 0.345, 20.304], [8.752, 5.184, 15.735], [5.952, 5.537, 20.136], [4.23, 3.945, 21.989], [4.23, 7.722, 23.376], [10.271, 2.333, 15.721], [2.543, 4.839, 20.22], [7.73, 2.475, 23.377], [3.256, 1.223, 12.633], [5.203, 8.886, 13.275], [4.23, 9.195, 21.99], [1.664, 0.333, 16.763], [0.853, 3.689, 19.622], [3.992, 6.118, 19.587], [9.482, 10.31, 22.277], [0.734, 9.196, 21.99], [2.48, 5.06, 22.276], [7.73, 3.947, 21.987], [0.571, 9.059, 18.223], [2.034, 1.81, 14.174], [3.768, 10.241, 14.239], [8.463, 2.762, 13.248], [6.309, 4.609, 10.334], [9.48, 1.178, 23.749], [0.729, 6.471, 21.792], [9.571, 4.836, 20.163], [2.586, 7.451, 19.666], [1.193, 3.062, 15.045], [8.651, 6.673, 18.163], [7.835, 5.611, 19.621], [4.667, 2.117, 14.322], [6.778, 6.768, 16.285], [6.804, -0.05, 14.146], [6.576, 1.714, 13.263], [0.287, 7.251, 15.905], [4.834, 3.884, 14.175], [0.617, 9.423, 14.208], [3.839, 5.043, 17.825], [7.273, 0.192, 16.082], [5.721, 9.534, 16.498], [7.651, 4.046, 11.646], [9.196, 3.362, 10.725], [7.26, 1.23, 17.901], [2.89, 4.705, 11.875], [7.188, 2.267, 15.624], [3.563, 2.889, 11.718], [4.806, 7.458, 17.99], [8.828, 3.387, 15.048], [2.538, 3.268, 16.198]]}, "run_times": ["melt and quench of 2 cells with the learned potential PET-MAD, 64 runs (167 atoms): 3,048 to 6,376 s each on 4 vCPUs (AMD EPYC, Intel Xeon).", "r²SCAN relaxation, 128 runs (167 atoms): 121 to 1,069 s each on 16 vCPUs (AMD EPYC, Intel Xeon).", "HSE06 single point, 2 runs (167 atoms): 649 to 962 s each on 16 vCPUs (Intel Xeon)."]}